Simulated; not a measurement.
{"material": "amorphous SiO₂/largely crystalline HfO₂ with an oxide layer of 75% Ce and 25% Ga", "family": "dipole layers between amorphous silica and largely crystalline hafnia", "design": {"dopant": "Ce", "codopant": "Ga", "share": 25}, "added_cations_1e14_per_cm2": {"Ce": 5.44, "Ga": 1.81}, "method": "Learned potentials made this structure. NEP89 quenched the two films, and PET-MAD relaxed them, and then, with every mass set to 25 u, melted the middle of the stack at 5000 K, held it at 3200 K for 4.5 ps, cooled it to 1400 K in 9 ps and then to 100 K, and relaxed it. r²SCAN at 500 eV (PAW, Γ point, dipole correction) then relaxed it for up to 12 steps, towards 0.12 eV/Å. Atoms tagged 0 stayed where the potentials put them, and those tagged 2 moved as one body. The undoped stacks' and crystalline oxides' values were calculated beforehand in the DFT code, with the same PAW files. A threshold shift is the vacuum step of a blank, which is the same stack with a layer of HfO₂, less this stack's.", "check_against_measurements": "This method missed its check: for six elements, differences between mean shifts were 0.32 V off, where 0.25 was allowed and predicting no change gives 0.44. That supports a large change's direction, and not its size. The other quantities are unchecked. No measured shift was compared for Ce. No measured shift was compared for Ga.", "limits": "There is no silicon channel, gate metal or fixed charge, and the layer was put at the interface by hand. The potentials have no explicit long-range electrostatics. PET-MAD's energies favour large dipoles more than r²SCAN's do, so it probably exaggerates differences between layers. The slab's free faces can set its gap. The melt's height is fixed by an assumed volume for each oxide, which the added thickness mostly repeats.", "note": "This is one small glass. Its step scatters from glass to glass by 0.6 to 1.2 V, depending on the layer, so only the mean of many is a prediction. A state's shares are as the DFT code divides it among the atoms, and another division would give other shares.", "zero_of_the_shifts": "The blank only adds HfO₂ to HfO₂, which should shift nothing, yet its vacuum step lies 0.26 ± 0.05 V from that of the stack with no layer, for an unknown cause. So the zero of these shifts is unsure by about that much, and those from the blank were mostly more negative than the measured ones.", "threshold_shift_of_all_cells_V": {"mean": -0.463, "standard_error": 0.065, "cells": 123, "mean_from_the_stack_with_no_layer": -0.201}, "r2SCAN": {"vacuum_step_hafnia_less_silica_eV": -1.761, "slab_gap_eV": 1.306, "highest_filled_state_shares": {"O": 0.92, "Si": 0.0, "Hf": 0.03, "Ce": 0.03, "Ga": 0.02}, "lowest_empty_state_shares": {"O": 0.04, "Si": 0.0, "Hf": 0.0, "Ce": 0.96, "Ga": 0.0}, "threshold_shift_V": -0.624, "largest_force_left_eV_per_angstrom": 0.58, "dopants": {"Ce": {"effective_coordination_number": 5.26, "oxygen_bond_angstrom": 2.262, "share_of_its_oxygens_on_Si": 0.29, "share_of_its_oxygens_on_Hf": 0.75}, "Ga": {"effective_coordination_number": 3.5, "oxygen_bond_angstrom": 1.829, "share_of_its_oxygens_on_Si": 0.86, "share_of_its_oxygens_on_Hf": 0.14}}, "Si_O_Si_bridges": 40, "oxygens_on_one_Si": 16, "O_O_bonds": 0}, "structure_from_the_learned_potentials": {"cell_angstrom": [10.5, 10.5, 29.0], "elements": "O Si Si Si O O O Si O O O Si Si O Si O Si Si Si O Si O O Si O O O Si Si O O O O O Si O O Si O O Si O O O O Si O O Si O O O O Si O Si O O O Si Si O O Si O O O O O O O O Hf O O Hf O O O O Hf O O Hf Hf O Hf O O O Hf O Hf O O O O O Hf O Hf O O O Hf O O Hf O O Hf Hf O O Hf O O O O Hf Hf O O O O Hf O Hf O O Hf O O O Hf O O O Hf O Hf O O Hf O O Ce O O O O O Ce O Ga Ce Ce Ce O O Ga O Ce O O O O", "tags": "11100011111001000110111001011001110001011000001100101011000001110010000121212211121221122211111221212111221211112122221122111122221211222222112111111111111111111111111", "positions_angstrom": [[2.518, 7.588, 11.071], [7.735, 6.231, 11.624], [6.439, 7.349, 9.034], [1.159, 3.825, 5.838], [6.919, 7.622, 5.854], [6.469, 1.469, 6.075], [10.107, 3.943, 9.701], [9.431, 2.643, 10.5], [6.402, 7.049, 14.857], [7.844, 10.204, 10.83], [6.21, 0.738, 15.708], [8.874, 3.632, 6.163], [10.361, 4.846, 8.339], [6.263, 2.491, 13.695], [3.841, 4.795, 5.642], [1.033, 4.197, 7.425], [7.846, 0.888, 6.752], [7.286, 0.847, 9.86], [4.721, 9.858, 9.743], [4.77, 3.497, 5.243], [5.822, 7.485, 13.386], [10.137, 1.234, 10.009], [0.897, 6.632, 13.581], [8.081, 8.376, 6.737], [1.217, 0.791, 8.075], [9.98, 8.812, 12.466], [1.856, 8.238, 7.255], [5.314, 1.758, 14.771], [0.527, 0.007, 9.345], [8.982, 2.022, 6.457], [10.392, 9.069, 8.707], [7.134, 4.907, 12.266], [7.167, 6.368, 10.096], [5.232, 8.995, 13.527], [2.26, 1.358, 6.972], [3.602, 4.779, 7.241], [3.718, 9.927, 8.465], [7.786, 0.328, 15.373], [2.317, 4.683, 5.049], [7.817, 2.347, 10.267], [2.506, 9.165, 11.486], [7.567, 8.204, 8.297], [1.594, 2.268, 5.823], [10.159, 4.002, 5.212], [4.715, 6.122, 5.32], [6.066, 3.047, 6.126], [7.141, 7.65, 12.364], [5.675, 0.66, 9.76], [0.318, 7.854, 7.731], [0.245, 6.421, 8.504], [1.414, 9.995, 10.601], [8.157, 9.908, 6.196], [2.555, 9.368, 13.124], [4.162, 3.597, 8.183], [6.991, 4.622, 16.393], [10.011, 7.33, 13.078], [7.372, 3.883, 5.602], [3.384, 2.216, 7.784], [7.768, 0.681, 8.338], [3.17, 9.232, 7.089], [5.41, 7.195, 6.33], [3.99, 4.178, 9.688], [5.45, 8.392, 9.771], [3.83, 9.644, 14.115], [5.585, 6.609, 7.845], [2.811, 0.039, 6.196], [3.894, 9.917, 11.1], [9.612, 7.793, 6.61], [8.996, 4.578, 7.486], [4.389, 8.449, 6.398], [5.712, 3.369, 7.698], [3.673, 8.816, 15.535], [4.226, 0.0, 23.522], [6.796, 1.691, 20.414], [5.699, 0.001, 22.137], [3.7, 3.319, 19.848], [2.934, 8.758, 23.894], [8.219, 6.999, 21.943], [0.683, 8.651, 15.84], [0.71, 3.244, 17.679], [9.756, 8.821, 17.186], [8.222, 3.5, 21.944], [2.155, 4.347, 12.289], [4.227, 3.501, 23.525], [6.811, 5.253, 22.428], [2.622, 6.917, 18.61], [2.316, 2.931, 16.416], [5.694, 7.002, 22.135], [0.128, 1.75, 23.945], [0.127, 8.752, 23.947], [5.854, 10.46, 19.715], [5.722, 3.521, 18.724], [7.481, 3.436, 19.706], [0.02, 10.345, 18.373], [1.485, 5.089, 20.3], [2.973, 0.002, 21.936], [5.374, 8.749, 23.95], [1.66, 8.74, 20.321], [9.479, 3.5, 23.525], [6.045, 6.952, 18.5], [1.56, 5.255, 22.423], [1.769, 2.216, 20.092], [7.588, 10.481, 18.72], [4.33, 5.171, 20.297], [1.564, 1.753, 22.422], [0.443, 7.004, 22.132], [6.608, 8.657, 20.391], [6.814, 1.751, 22.43], [8.713, 1.512, 15.954], [4.392, 6.297, 16.602], [9.524, 3.25, 16.362], [7.955, 6.946, 19.494], [5.699, 3.502, 22.138], [9.608, 5.623, 19.677], [1.563, 8.753, 22.42], [0.448, 0.002, 22.131], [0.125, 5.252, 23.948], [5.372, 5.252, 23.951], [9.4, 8.401, 19.665], [8.285, 6.007, 15.668], [9.476, 7.001, 23.524], [8.225, 10.495, 21.944], [7.06, 5.285, 20.352], [8.068, 9.447, 16.172], [9.511, 2.033, 20.125], [9.156, 0.071, 19.855], [2.971, 3.503, 21.941], [9.481, 10.499, 23.524], [8.185, 5.253, 23.898], [8.188, 1.753, 23.899], [0.148, 3.627, 19.547], [2.931, 5.257, 23.894], [0.704, 2.712, 15.157], [8.788, 3.578, 18.256], [6.812, 8.751, 22.428], [2.967, 7.01, 21.938], [0.446, 3.503, 22.132], [2.935, 1.754, 23.893], [4.224, 7.003, 23.523], [5.375, 1.751, 23.95], [0.776, 6.974, 19.649], [2.555, 1.083, 17.254], [8.185, 8.75, 23.901], [5.15, 4.452, 16.993], [4.504, 2.897, 15.722], [2.239, 4.836, 15.442], [2.402, 0.159, 19.016], [3.281, 3.85, 17.969], [4.525, 9.362, 18.634], [7.948, 0.118, 13.786], [8.282, 7.177, 17.375], [9.35, 6.322, 11.892], [1.892, 6.945, 16.135], [4.266, 1.336, 19.733], [7.766, 3.384, 13.078], [3.415, 5.614, 11.274], [4.273, 7.126, 19.88], [0.64, 4.407, 13.748], [4.762, 6.466, 12.734], [8.769, 4.072, 14.485], [8.344, 9.57, 12.41], [0.351, 7.198, 17.76], [5.579, 8.113, 16.693], [9.431, 2.989, 12.108], [10.108, 5.264, 16.055], [4.101, 0.764, 14.249], [8.996, 7.243, 14.324]]}, "structure_after_r2SCAN": {"cell_angstrom": [10.5, 10.5, 29.0], "elements": "O Si Si Si O O O Si O O O Si Si O Si O Si Si Si O Si O O Si O O O Si Si O O O O O Si O O Si O O Si O O O O Si O O Si O O O O Si O Si O O O Si Si O O Si O O O O O O O O Hf O O Hf O O O O Hf O O Hf Hf O Hf O O O Hf O Hf O O O O O Hf O Hf O O O Hf O O Hf O O Hf Hf O O Hf O O O O Hf Hf O O O O Hf O Hf O O Hf O O O Hf O O O Hf O Hf O O Hf O O Ce O O O O O Ce O Ga Ce Ce Ce O O Ga O Ce O O O O", "tags": "11100011111001000110111001011001110001011000001100101011000001110010000121212211121221122211111221212111221211112122221122111122221211222222112111111111111111111111111", "positions_angstrom": [[2.36, 7.58, 10.86], [7.631, 6.16, 11.561], [6.438, 7.346, 9.014], [1.159, 3.825, 5.838], [6.919, 7.622, 5.854], [6.469, 1.469, 6.075], [10.067, 3.946, 9.69], [9.364, 2.628, 10.425], [6.244, 6.684, 14.559], [7.881, 10.114, 10.681], [6.007, 0.915, 15.501], [8.874, 3.632, 6.163], [10.361, 4.846, 8.339], [5.842, 2.391, 13.257], [3.841, 4.795, 5.642], [1.033, 4.197, 7.425], [7.846, 0.888, 6.752], [7.242, 0.801, 9.832], [4.69, 9.817, 9.756], [4.77, 3.497, 5.243], [5.647, 7.334, 13.195], [10.076, 1.246, 9.94], [0.773, 6.531, 13.537], [8.081, 8.376, 6.737], [1.217, 0.791, 8.075], [9.826, 8.721, 12.508], [1.856, 8.238, 7.255], [5.024, 1.737, 14.478], [0.485, 0.021, 9.312], [8.982, 2.022, 6.457], [10.392, 9.069, 8.707], [6.973, 4.851, 12.158], [7.204, 6.322, 10.01], [5.042, 8.785, 13.616], [2.26, 1.358, 6.972], [3.602, 4.779, 7.241], [3.718, 9.927, 8.465], [7.382, 0.103, 15.12], [2.317, 4.683, 5.049], [7.729, 2.315, 10.272], [2.401, 9.108, 11.38], [7.567, 8.204, 8.297], [1.594, 2.268, 5.823], [10.159, 4.002, 5.212], [4.715, 6.122, 5.32], [6.066, 3.047, 6.126], [7.004, 7.595, 12.247], [5.635, 0.623, 9.804], [0.318, 7.854, 7.731], [0.245, 6.421, 8.504], [1.352, 10.052, 10.592], [8.157, 9.908, 6.196], [2.375, 9.183, 13.018], [4.162, 3.597, 8.183], [6.568, 4.409, 16.192], [9.886, 7.263, 13.153], [7.372, 3.883, 5.602], [3.384, 2.216, 7.784], [7.768, 0.681, 8.338], [3.17, 9.232, 7.089], [5.41, 7.195, 6.33], [3.964, 4.132, 9.687], [5.461, 8.376, 9.781], [3.597, 9.513, 14.034], [5.585, 6.609, 7.845], [2.811, 0.039, 6.196], [3.838, 9.818, 11.103], [9.612, 7.793, 6.61], [8.996, 4.578, 7.486], [4.389, 8.449, 6.398], [5.712, 3.369, 7.698], [3.382, 8.753, 15.464], [3.814, -0.453, 23.061], [6.397, 1.255, 19.959], [5.286, -0.452, 21.676], [3.351, 2.886, 19.428], [2.521, 8.304, 23.434], [7.806, 6.546, 21.482], [0.479, 8.568, 15.472], [0.418, 2.867, 17.287], [9.368, 8.542, 16.527], [7.81, 3.047, 21.483], [1.759, 4.276, 11.947], [3.814, 3.047, 23.064], [6.398, 4.8, 21.968], [2.201, 6.5, 18.106], [2.052, 2.666, 16.003], [5.281, 6.548, 21.674], [-0.285, 1.297, 23.484], [-0.286, 8.298, 23.487], [5.459, 10.028, 19.316], [5.306, 3.107, 18.369], [7.103, 2.988, 19.262], [-0.369, 9.874, 17.96], [1.048, 4.688, 19.851], [2.561, -0.452, 21.476], [4.962, 8.296, 23.489], [1.31, 8.292, 19.848], [9.066, 3.047, 23.064], [5.491, 6.256, 18.014], [1.148, 4.802, 21.962], [1.387, 1.759, 19.636], [7.19, 9.969, 18.33], [3.915, 4.768, 19.908], [1.151, 1.299, 21.961], [0.03, 6.55, 21.671], [6.132, 8.147, 19.913], [6.401, 1.297, 21.969], [8.63, 0.89, 15.733], [3.958, 6.157, 15.98], [9.281, 2.748, 15.987], [7.564, 6.515, 19.109], [5.286, 3.048, 21.677], [9.197, 5.242, 19.153], [1.15, 8.3, 21.96], [0.035, -0.451, 21.671], [-0.287, 4.799, 23.487], [4.959, 4.799, 23.49], [9.019, 7.95, 19.437], [7.956, 5.618, 15.434], [9.064, 6.548, 23.064], [7.812, 10.041, 21.484], [6.685, 4.834, 19.91], [7.39, 9.136, 15.785], [9.136, 1.558, 19.7], [8.786, -0.414, 19.435], [2.559, 3.05, 21.48], [9.069, 10.045, 23.063], [7.772, 4.8, 23.438], [7.775, 1.3, 23.439], [-0.219, 3.163, 19.136], [2.519, 4.804, 23.433], [0.443, 2.389, 14.75], [8.442, 3.103, 17.825], [6.4, 8.298, 21.967], [2.554, 6.557, 21.478], [0.034, 3.05, 21.672], [2.522, 1.3, 23.433], [3.811, 6.55, 23.062], [4.963, 1.297, 23.49], [0.323, 6.589, 19.15], [2.266, 0.804, 16.817], [7.772, 8.297, 23.44], [4.763, 4.402, 16.817], [4.182, 2.846, 15.389], [1.883, 4.556, 15.08], [2.013, -0.272, 18.484], [2.909, 3.591, 17.618], [4.151, 8.9, 18.225], [7.485, -0.017, 13.525], [7.811, 6.887, 17.042], [9.204, 6.206, 12.011], [1.652, 6.765, 15.776], [3.87, 0.879, 19.276], [7.431, 3.186, 12.78], [3.125, 5.543, 11.113], [3.836, 6.732, 19.485], [0.303, 4.22, 13.512], [4.581, 6.434, 12.436], [8.319, 3.623, 14.338], [8.188, 9.43, 12.271], [-0.089, 6.991, 17.26], [5.318, 7.836, 16.348], [9.302, 2.98, 12.018], [9.788, 4.85, 15.694], [3.872, 0.622, 14.062], [8.908, 7.164, 14.453]]}, "run_times": ["melt and quench of 2 cells with the learned potential PET-MAD, 64 runs (167 atoms): 2,063 to 5,001 s each on 4 vCPUs (AMD EPYC, Intel Xeon).", "r²SCAN relaxation, 128 runs (167 atoms): 434 to 13,799 s each on 16 vCPUs (AMD EPYC, Intel Xeon).", "HSE06 single point, 4 runs (167 atoms): 563 to 1,136 s each on 16 vCPUs (AMD EPYC, Intel Xeon)."]}